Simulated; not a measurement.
{"formula": "Zr2O(AsO4)2", "space_group": "C2/m", "property": "dielectric response", "method": {"name": "r²SCAN perturbation theory, at 0 K", "program": "dft", "known_error": "In our tests against measurements, in r²SCAN, electronic permittivities under 5, in transition metals' compounds, were typically 10% off (4 crystals), and static ones under 20 were 4% off (85, mostly measured at room temperature)."}, "notes": ["The indices and the reflectance, at normal incidence, hold well below the gap and above the vibrations, and the polarisability is by Clausius and Mossotti's relation. A single permittivity is a mean over directions, and the single index and the reflectance follow from the mean electronic permittivity. The principal indices are listed lowest first, and the birefringence is their spread.", "Tensors have x along a and y in the plane of a and b, and a Born tensor is that of the atom at its site's listed position, with a row for each direction of the field. An element's sites are numbered in the structure's order.", "The listed frequencies are harmonic, at Γ and transverse, with each degenerate set given once. Stability away from Γ wasn't calculated.", "The remaining notes are on the crystal's structure and ground state.", "The gap in r²SCAN is typically 20 to 30% too narrow, by our tests."], "caution": "The crystal's structure or ground state is in some doubt; see the notes after the results.", "structure": {"cell": {"a": 14.041, "b": 6.864, "c": 10.437, "beta": 132.33}, "sites": [["Zr", "4i", 0.0447, 0, 0.3599], ["Zr", "4i", 0.1502, 0, 0.0946], ["As", "4i", 0.25, 0, 0.8375], ["As", "4i", 0.373, 0, 0.5437], ["O", "4i", 0.042, 0, 0.1564], ["O", "4i", 0.1115, 0, 0.6247], ["O", "4i", 0.168, 0, 0.9055], ["O", "4i", 0.2446, 0, 0.5265], ["O", "4i", 0.3221, 0, 0.3444], ["O", "8j", 0.0377, 0.3003, 0.3509], ["O", "8j", 0.1608, 0.3019, 0.0969]], "relaxed_in": "r²SCAN", "starting_structure": "a guess, made by putting other elements into another crystal's structure, and relaxing or resizing it with learned potentials"}, "values": {"static_permittivity": 10.7, "electronic_permittivity": 3.44, "ionic_permittivity": 7.29, "refractive_index": 1.86, "principal_refractive_indices": [1.832, 1.846, 1.888], "birefringence": 0.056, "reflectance_below_the_gap": 0.09, "electronic_polarisability_Å3_per_formula_unit": 19.9, "static_permittivity_tensor": [[10.2, 0, -1.9], [0, 11.8, 0], [-1.9, 0, 10.3]], "electronic_permittivity_tensor": [[3.41, 0, -0.01], [0, 3.57, 0], [-0.01, 0, 3.36]], "born_charges_e": [{"site": "Zr1", "mean": 5.47, "tensor": [[5.48, 0, -0.21], [0, 5.87, 0], [-0.62, 0, 5.06]]}, {"site": "Zr2", "mean": 5.42, "tensor": [[4.84, 0, -0.48], [0, 5.66, 0], [0.02, 0, 5.76]]}, {"site": "As1", "mean": 4.13, "tensor": [[4.24, 0, 0.19], [0, 4.58, 0], [0.16, 0, 3.59]]}, {"site": "As2", "mean": 4.16, "tensor": [[3.78, 0, 0.16], [0, 4.88, 0], [0.14, 0, 3.82]]}, {"site": "O1", "mean": -2.62, "tensor": [[-3.59, 0, 0.62], [0, -1.04, 0], [0.8, 0, -3.24]]}, {"site": "O2", "mean": -2.05, "tensor": [[-2.35, 0, 0.53], [0, -1.1, 0], [0.02, 0, -2.71]]}, {"site": "O3", "mean": -2.22, "tensor": [[-3.1, 0, 0.57], [0, -1.17, 0], [0.8, 0, -2.39]]}, {"site": "O4", "mean": -1.92, "tensor": [[-3.09, 0, -0.8], [0, -1.2, 0], [-0.56, 0, -1.46]]}, {"site": "O5", "mean": -1.99, "tensor": [[-1.24, 0, 0.15], [0, -1.25, 0], [-0.16, 0, -3.5]]}, {"site": "O6", "mean": -2.14, "tensor": [[-1.19, -0.35, -0.18], [-0.33, -3.94, -0.48], [-0.17, -0.81, -1.29]]}, {"site": "O7", "mean": -2.05, "tensor": [[-1.31, -1.07, -0.17], [-0.64, -3.68, -0.37], [-0.14, -0.48, -1.16]]}], "infrared_active_frequencies_cm-1": [53, 100, 103, 156, 168, 177, 201, 210, 231, 232, 247, 252, 262, 264, 278, 282, 311, 331, 336, 367, 386, 399, 409, 428, 465, 477, 495, 589, 773, 821, 830, 883, 887, 904, 934, 972], "permittivity_that_each_adds": [0.0, 0.04, 0.09, 0.01, 0.93, 0.49, 0.05, 0.03, 0.11, 0.11, 0.02, 0.24, 0.04, 0.13, 1.46, 0.11, 0.33, 0.02, 0.98, 0.16, 0.13, 0.16, 0.03, 0.12, 0.07, 0.04, 0.36, 0.27, 0.1, 0.22, 0.1, 0.19, 0.05, 0.06, 0.02, 0.02], "other_optical_frequencies_cm-1": [47, 68, 92, 98, 111, 131, 132, 142, 161, 175, 192, 201, 218, 240, 247, 276, 280, 301, 313, 324, 335, 364, 394, 399, 412, 417, 445, 478, 482, 503, 659, 802, 817, 820, 848, 881, 900, 945, 977], "highest_polar_longitudinal_frequency_cm-1": 1018}, "ground_state": {"method": "r²SCAN", "program": "dft", "energy_above_hull_meV_per_atom": 0, "magnetic_order": "none"}, "notes_on_the_results": {"notes": ["Of the 7.29 that the ions add to the mean permittivity, 1.46 comes from the vibration at 278 cm⁻¹ (kinetic energy 83% O), 0.98 from that at 336 cm⁻¹ (80% O and 11% As) and 0.93 from that at 168 cm⁻¹ (36% O, 32% Zr and 31% As). The polar vibrations' mean frequency, weighted by what each adds and taken over inverse squares, is 256 cm⁻¹. That leaves out those under 103 cm⁻¹, which together add only 0.05.", "The lowest optical vibration's kinetic energy is 60% O, 27% Zr and 12% As, and the highest one's 94% O.", "The structure's symmetry forbids piezoelectricity.", "The remaining notes are on the crystal's structure and ground state.", "Learned potentials relaxed some other structures of this formula and put them higher, and DFT didn't calculate them, so one may still be lower."]}, "run_times": {"this_property": ["r²SCAN DFPT Γ-point phonons, permittivity and Born charges with their ground state (26 atoms, 36 k-points, further k-points of its own for the field's response): 73 s on 16 vCPUs (AMD EPYC)."]}}